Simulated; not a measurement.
{"series": "A free film of monoclinic (P2₁/c) Hf0.5Zr0.5O2 with (-111) faces, 2 layers of cations thick, at its crystal's own lattice, with both faces ended alike", "what_changes": "the ending", "about": "These values are gathered from the members' own records, and the series may have further members that aren't given here. A pair of members is compared in the methods that have both. The methods disagree on it if two put it in opposite orders, each by more than any stated margin, and it's otherwise too close to tell if one is within that margin. Signs are counted likewise. A percentage is null where the mean size is within the margin. Agreement between methods doesn't show that they're right.", "quantities": [{"quantity": "the film's gap, in eV", "methods_and_checks": [{"for": ["bare"], "about": "Single points, in VASP unless another code is named, on r²SCAN+rVV10 structures that the learned potential PET-MAD searched, at 0 K with static nuclei. One-shot HSE06 is HSE06's energy and levels on r²SCAN+rVV10's orbitals, without self-consistency. The crystals' ionisation energies in HSE06, one-shot or self-consistent, against 9 from photoemission on oxides and GaN: 7% off on average (our mark is 10%), and 3 are too large in size; the changes between them are 71% off (mark 50%), and 24 of 27 go the right way. This missed our marks. A search with twice the effort, from another seed, found a lower form, by over 0.02 J/m², in 0 of 40 bare films that keep their phase. The largest gain was 0.00 J/m², or 0% of their mean surface energy. The records give the forms so found, but a film with no such start may have missed as much. One-shot gaps are wider than self-consistent ones by 10% in TiO2, 32% in CeO2, and within 5% of them in our other compounds that had both."}, {"for": ["4 × (H2O taken up) on each face"], "about": "Single points, in VASP unless another code is named, on r²SCAN+rVV10 structures that the learned potential PET-MAD searched, at 0 K with static nuclei. One-shot HSE06 is HSE06's energy and levels on r²SCAN+rVV10's orbitals, without self-consistency. The crystals' ionisation energies in HSE06, one-shot or self-consistent, against 9 from photoemission on oxides and GaN: 7% off on average (our mark is 10%), and 3 are too large in size; the changes between them are 71% off (mark 50%), and 24 of 27 go the right way. This missed our marks. A search with twice the effort, from another seed, found a lower form, by over 0.02 J/m², in 3 of 34 films with an ending or moved ions that keep their phase. The largest gain was 0.09 J/m², or 8% of their mean surface energy. The records give the forms so found, but a film with no such start may have missed as much. With hydrogen on the faces, the levels depend on which of several nearly tied arrangements is lowest. In 33 of our first 94 watered films with several forms, those within 0.1 eV of each other differed by over 0.5 eV in the vacuum's step, and by up to 1.9 eV, or 30% of an ionisation energy. One-shot gaps are wider than self-consistent ones by 10% in TiO2, 32% in CeO2, and within 5% of them in our other compounds that had both."}, {"for": ["4 × (O replaced by 2 F) on each face"], "about": "Single points, in VASP unless another code is named, on r²SCAN+rVV10 structures that the learned potential PET-MAD searched, at 0 K with static nuclei. One-shot HSE06 is HSE06's energy and levels on r²SCAN+rVV10's orbitals, without self-consistency. The crystals' ionisation energies in HSE06, one-shot or self-consistent, against 9 from photoemission on oxides and GaN: 7% off on average (our mark is 10%), and 3 are too large in size; the changes between them are 71% off (mark 50%), and 24 of 27 go the right way. This missed our marks. A search with twice the effort, from another seed, found a lower form, by over 0.02 J/m², in 3 of 34 films with an ending or moved ions that keep their phase. The largest gain was 0.09 J/m², or 8% of their mean surface energy. The records give the forms so found, but a film with no such start may have missed as much. One-shot gaps are wider than self-consistent ones by 10% in TiO2, 32% in CeO2, and within 5% of them in our other compounds that had both."}], "members": [{"member": "bare", "r²SCAN+rVV10": 4.25, "one-shot HSE06": 5.46, "HSE06": 5.35}, {"member": "4 × (H2O taken up) on each face", "note": "Some of its molecules are on no cation, and its levels depend on how those are turned, so they aren't compared."}, {"member": "4 × (O replaced by 2 F) on each face", "note": "It lies on another cut of the crystal than the one that breaks the fewest bonds, on which it ended higher or left its phase. Its cut leaves part of a rumpled layer on each face, so each of its layers here joins parts of two. Like films may lie on either cut, and a difference between them can be mainly due to that. The bare film that its change counts from lies on another cut of the crystal, so that change includes rearranging the film from one cut to the other. Its cut leaves two unlike faces.", "r²SCAN+rVV10": 5.12, "one-shot HSE06": 6.4, "HSE06": 6.3}], "agreement": {"margin": 0.05, "all methods": {"on_each_member's_sign": {"agree": 2, "disagree": 0}, "on_each_pair's_order": {"agree": 1, "disagree": 0}}, "one-shot HSE06 against r²SCAN+rVV10": {"on_each_member's_sign": {"agree": 2, "disagree": 0}, "on_each_pair's_order": {"agree": 1, "disagree": 0}, "mean_difference": 1.25, "mean_absolute_difference_as_percent_of_the_mean_size": 26.6, "mean_absolute_difference_in_changes_between_members_as_percent_of_their_mean_size": 8.0}, "HSE06 against r²SCAN+rVV10": {"on_each_member's_sign": {"agree": 2, "disagree": 0}, "on_each_pair's_order": {"agree": 1, "disagree": 0}, "mean_difference": 1.14, "mean_absolute_difference_as_percent_of_the_mean_size": 24.3, "mean_absolute_difference_in_changes_between_members_as_percent_of_their_mean_size": 9.2}}}, {"quantity": "the crystal's ionisation energy through the film's faces, as their mean, in eV", "methods_and_checks": [{"for": ["bare"], "about": "Single points, in VASP unless another code is named, on r²SCAN+rVV10 structures that the learned potential PET-MAD searched, at 0 K with static nuclei. One-shot HSE06 is HSE06's energy and levels on r²SCAN+rVV10's orbitals, without self-consistency. The crystals' ionisation energies in HSE06, one-shot or self-consistent, against 9 from photoemission on oxides and GaN: 7% off on average (our mark is 10%), and 3 are too large in size; the changes between them are 71% off (mark 50%), and 24 of 27 go the right way. This missed our marks. A search with twice the effort, from another seed, found a lower form, by over 0.02 J/m², in 0 of 40 bare films that keep their phase. The largest gain was 0.00 J/m², or 0% of their mean surface energy. The records give the forms so found, but a film with no such start may have missed as much. One-shot gaps are wider than self-consistent ones by 10% in TiO2, 32% in CeO2, and within 5% of them in our other compounds that had both."}, {"for": ["4 × (H2O taken up) on each face"], "about": "Single points, in VASP unless another code is named, on r²SCAN+rVV10 structures that the learned potential PET-MAD searched, at 0 K with static nuclei. One-shot HSE06 is HSE06's energy and levels on r²SCAN+rVV10's orbitals, without self-consistency. The crystals' ionisation energies in HSE06, one-shot or self-consistent, against 9 from photoemission on oxides and GaN: 7% off on average (our mark is 10%), and 3 are too large in size; the changes between them are 71% off (mark 50%), and 24 of 27 go the right way. This missed our marks. A search with twice the effort, from another seed, found a lower form, by over 0.02 J/m², in 3 of 34 films with an ending or moved ions that keep their phase. The largest gain was 0.09 J/m², or 8% of their mean surface energy. The records give the forms so found, but a film with no such start may have missed as much. With hydrogen on the faces, the levels depend on which of several nearly tied arrangements is lowest. In 33 of our first 94 watered films with several forms, those within 0.1 eV of each other differed by over 0.5 eV in the vacuum's step, and by up to 1.9 eV, or 30% of an ionisation energy. One-shot gaps are wider than self-consistent ones by 10% in TiO2, 32% in CeO2, and within 5% of them in our other compounds that had both."}, {"for": ["4 × (O replaced by 2 F) on each face"], "about": "Single points, in VASP unless another code is named, on r²SCAN+rVV10 structures that the learned potential PET-MAD searched, at 0 K with static nuclei. One-shot HSE06 is HSE06's energy and levels on r²SCAN+rVV10's orbitals, without self-consistency. The crystals' ionisation energies in HSE06, one-shot or self-consistent, against 9 from photoemission on oxides and GaN: 7% off on average (our mark is 10%), and 3 are too large in size; the changes between them are 71% off (mark 50%), and 24 of 27 go the right way. This missed our marks. A search with twice the effort, from another seed, found a lower form, by over 0.02 J/m², in 3 of 34 films with an ending or moved ions that keep their phase. The largest gain was 0.09 J/m², or 8% of their mean surface energy. The records give the forms so found, but a film with no such start may have missed as much. One-shot gaps are wider than self-consistent ones by 10% in TiO2, 32% in CeO2, and within 5% of them in our other compounds that had both."}], "members": [{"member": "bare", "r²SCAN+rVV10": 7.02, "one-shot HSE06": 7.75, "HSE06": 7.72}, {"member": "4 × (H2O taken up) on each face", "note": "Some of its molecules are on no cation, and its levels depend on how those are turned, so they aren't compared."}, {"member": "4 × (O replaced by 2 F) on each face", "note": "It lies on another cut of the crystal than the one that breaks the fewest bonds, on which it ended higher or left its phase. Its cut leaves part of a rumpled layer on each face, so each of its layers here joins parts of two. Like films may lie on either cut, and a difference between them can be mainly due to that. The bare film that its change counts from lies on another cut of the crystal, so that change includes rearranging the film from one cut to the other. Its cut leaves two unlike faces.", "r²SCAN+rVV10": 9.94, "one-shot HSE06": 10.67, "HSE06": 10.84}], "agreement": {"margin": 0.05, "all methods": {"on_each_member's_sign": {"agree": 2, "disagree": 0}, "on_each_pair's_order": {"agree": 1, "disagree": 0}}, "one-shot HSE06 against r²SCAN+rVV10": {"on_each_member's_sign": {"agree": 2, "disagree": 0}, "on_each_pair's_order": {"agree": 1, "disagree": 0}, "mean_difference": 0.73, "mean_absolute_difference_as_percent_of_the_mean_size": 8.6, "mean_absolute_difference_in_changes_between_members_as_percent_of_their_mean_size": 0.0}, "HSE06 against r²SCAN+rVV10": {"on_each_member's_sign": {"agree": 2, "disagree": 0}, "on_each_pair's_order": {"agree": 1, "disagree": 0}, "mean_difference": 0.8, "mean_absolute_difference_as_percent_of_the_mean_size": 9.4, "mean_absolute_difference_in_changes_between_members_as_percent_of_their_mean_size": 6.8}}}, {"quantity": "the mean surface stress, in N/m", "methods_and_checks": [{"for": ["bare"], "about": "Single points, in VASP unless another code is named, on r²SCAN+rVV10 structures that the learned potential PET-MAD searched, at 0 K with static nuclei. One-shot HSE06 is HSE06's energy and levels on r²SCAN+rVV10's orbitals, without self-consistency. It hasn't been checked against measurements. A search with twice the effort, from another seed, found a lower form, by over 0.02 J/m², in 0 of 40 bare films that keep their phase. The largest gain was 0.00 J/m², or 0% of their mean surface energy. The records give the forms so found, but a film with no such start may have missed as much."}, {"for": ["4 × (H2O taken up) on each face", "4 × (O replaced by 2 F) on each face"], "about": "Single points, in VASP unless another code is named, on r²SCAN+rVV10 structures that the learned potential PET-MAD searched, at 0 K with static nuclei. One-shot HSE06 is HSE06's energy and levels on r²SCAN+rVV10's orbitals, without self-consistency. It hasn't been checked against measurements. A search with twice the effort, from another seed, found a lower form, by over 0.02 J/m², in 3 of 34 films with an ending or moved ions that keep their phase. The largest gain was 0.09 J/m², or 8% of their mean surface energy. The records give the forms so found, but a film with no such start may have missed as much."}], "members": [{"member": "bare", "r²SCAN+rVV10": 3.07}, {"member": "4 × (H2O taken up) on each face", "note": "Some of its molecules are on no cation, and its levels depend on how those are turned, so they aren't compared.", "r²SCAN+rVV10": 1.4}, {"member": "4 × (O replaced by 2 F) on each face", "note": "It lies on another cut of the crystal than the one that breaks the fewest bonds, on which it ended higher or left its phase. Its cut leaves part of a rumpled layer on each face, so each of its layers here joins parts of two. Like films may lie on either cut, and a difference between them can be mainly due to that. The bare film that its change counts from lies on another cut of the crystal, so that change includes rearranging the film from one cut to the other. Its cut leaves two unlike faces.", "r²SCAN+rVV10": 0.21}]}]}